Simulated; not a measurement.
{"formula": "Rb2UI2Br4", "space_group": "C2/m", "property": "orbital make-up of the electronic states", "method": {"name": "r²SCAN+U (U = 1 eV on uranium), with Löwdin's projections of the states", "program": "dft", "known_error": "We haven't tested it with a U on an f shell, and without a U another choice of orbitals often changes a share by 10 to 60% of itself, and typically moves a centre by 0.1 eV, or by 0.3 for an early metal's d and 0.7 for a metal's p."}, "notes": ["The DFT code projects the states on free atoms' orbitals, made orthogonal by Löwdin's method, and our own script averages over energy, so counts and shares are approximate.", "A shell's centre is the mean energy of the middle 80% of its filled states, over all its element's atoms, and its marks are the means around their 10% and 90% points. Its count includes its share of the bonds, so a formally empty shell has one too.", "Energies are from the valence-band top, and states are counted down to −12 eV, or −17 for Rb 4p, U 6d, I 5p and Br 4p. A shell may have gaps between its marks, so its centre is a mean and needn't be a level. Weight in a distant band can pull a mark far out, and the centre too.", "The U lowers the filled states of the shell that it acts on and raises the empty ones, so these figures depend on its size.", "In reality the 5f states of U are much changed by spin–orbit coupling and by correlation, which are left out, so their figures are only a rough guide.", "The shares of the highest filled and the lowest empty state are means over any states that are degenerate with them. Those within 0.3 eV can differ, since a flatter band nearby can outweigh that state.", "The rest of the states lies in shells that aren't named, such as most elements' outer s, or in no orbital, as between the atoms. Most metals' empty p shells aren't projected on, so their neighbours' counts and shares take in part of that weight.", "The d shell of U is wide enough to take in part of the neighbours' states, so its weight in the filled states can be too high.", "These states are calculated without spin–orbit coupling, which would split Br 4p, I 5p and Rb 4p.", "The remaining notes are on the crystal's structure and ground state.", "The ground state's moments on uranium are the spins alone, without the orbital moments that spin–orbit coupling brings. The real moments on uranium, and their order, may be quite different, or they may vanish.", "In our tests on UO₂, CeO₂ and CeF₃, the gap in r²SCAN+U was about 1 to 3 eV too narrow (against the measured gaps in Chen and Kaltsoyannis, J. Phys. Chem. C 126, 11426, 2022; Lukens et al., Chemical Science, 2023; and Itoh et al., Journal of Luminescence, 2009).", "r²SCAN+U can choose the wrong magnetic order, or give one to a crystal that really has none."], "caution": "The crystal's structure or ground state is in some doubt; see the notes after the results.", "structure": {"cell": {"a": 14.244, "b": 7.847, "c": 8.024, "beta": 123.81}, "sites": [["Rb", "4i", 0.2487, 0, 0.786], ["U", "2a", 0, 0, 0], ["I", "4i", 0.2527, 0, 0.3258], ["Br", "8j", 0.0374, 0.2482, 0.797]], "relaxed_in": "r²SCAN+U (U = 1 eV on uranium)", "starting_structure": "a calculated one from the Alexandria database"}, "values": {"filled_shells": {"Rb 4p": {"electrons_per_atom": 6.0, "centre_eV": -10.14, "lower_mark_eV": -10.2, "upper_mark_eV": -10.1}, "U 6d": {"electrons_per_atom": 2.3, "centre_eV": null, "lower_mark_eV": null, "upper_mark_eV": -1.7}, "U 5f": {"electrons_per_atom": 2.8, "centre_eV": -0.71, "lower_mark_eV": -1.8, "upper_mark_eV": -0.1}, "I 5p": {"electrons_per_atom": 5.4, "centre_eV": -1.14, "lower_mark_eV": -2.3, "upper_mark_eV": -0.6}, "Br 4p": {"electrons_per_atom": 5.4, "centre_eV": -1.98, "lower_mark_eV": -2.9, "upper_mark_eV": -1.0}}, "shares_within_0.3_eV_of_the_valence_band_top_percent": {"U 5f": 67, "I 5p": 21, "Br 4p": 11, "the rest": 1}, "shares_within_0.3_eV_of_the_conduction_band_bottom_percent": {"U 5f": 84, "Br 4p": 12, "I 5p": 3, "the rest": 2}, "shares_of_the_highest_filled_state_percent": {"U 5f": 62, "I 5p": 23, "Br 4p": 15, "the rest": 1}, "shares_of_the_lowest_empty_state_percent": {"U 5f": 86, "Br 4p": 11, "I 5p": 1, "the rest": 2}, "other_spins_edge_below_the_valence_band_top_eV": 0.55, "other_spins_edge_above_the_conduction_band_bottom_eV": 1.06, "top_and_bottom_have_opposite_spins": false}, "ground_state": {"method": "r²SCAN+U", "program": "dft", "energy_above_hull_meV_per_atom": 6, "magnetic_order": "ferromagnetic", "kind_of_order_is_decided_in_this_method": false}, "notes_on_the_results": {"notes": ["Part of U 6d lies far down, among the s bands, which pull its lower mark down to −13.5 eV, and can pull its centre too, which comes out at −3.73 eV, so neither is given as a value.", "The highest energy at which Rb 4p holds most of the states is −10.07 eV, and the next band begins 6.65 eV above that.", "The remaining notes are on the crystal's structure and ground state.", "The magnetic order is undecided, since the lowest states are too close to rank with confidence. The spins lie 7.8 Å or more apart and hardly couple, so they would be paramagnetic at all but the lowest temperatures.", "An order of the f orbitals strains the crystal by up to 0.8% and shifts atoms by up to 0.07 Å, which is averaged out in the structure that is given.", "The electrons with a U may settle in several states, and this is the lowest that a search found in this cell."]}, "run_times": {"this_property": ["r²SCAN+U single point with density of states (9 atoms, 80 k-points, 810-point k-mesh for the density of states, spin-polarised): 2.8 min on 16 vCPUs (Intel Xeon)."]}}